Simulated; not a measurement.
{"film": "amorphous In–Ga–Zn oxide (In:Ga:Zn = 1:1:2)", "defect": "one added H", "method": "Plane-wave PAW DFT in VASP 6.6.1, with the potentials In_d, Ga_d_GW, Zn, O and H, at 450 eV, in a periodic amorphous cell of about 72 metal atoms, made self-consistent at the one k-point (¼, ¼, ¼). Each run begins with a rough one in PBEsol, which in a charged cell gives a BRMIX warning, as it starts from neutral atoms. Every run is a single point at a structure that r²SCAN relaxed in our DFT code, in a cell that a learned potential had quenched. A defect's structure is a minimum from a search about one site. It needn't be the lowest there, nor its charge the stable one. The cell has one defect for about 100 O, and a uniform background cancels any charge. Its O are matched to the perfect film's by the least movement, which also names any vacant site, and a distance from the defect is from the nearest of that site and its H. r²SCAN and LAK are meta-GGAs, and HSE06 is a screened hybrid. A shift is a core electron's binding energy, as XPS sees it, less its element's mean in the perfect cell. An initial-state shift has no hole, and is that of the depth of r²SCAN's 1s level, for the metals too. A shift with the hole comes from the cost in total energy of taking an electron from one atom's O 1s, In 3d, Ga 2p or Zn 2p shell and out of the cell, while the valence electrons relax, without spin, and the atoms and the other core electrons are held. That cost less the 1s level's depth is set against its mean over eight O, or two atoms of that metal, drawn at random from the perfect cell, and the difference is added to the initial-state shift. A defect's cell is aligned with the perfect one on the levels of the half of the atoms that lie furthest from the defect. The atoms described are any hydroxyl's O, the nearest metal to any H on metal and, where electrons are trapped, the nearby metal or pair of metals whose spheres gain most s electrons in r²SCAN. Beside an H, those must also match the metals that hold the electrons in our DFT code. If that leaves no O or no metal, the most changed one is added, which is that within 4 Å whose 1s level the defect moves most, up or down. In, Ga and Zn count as bonded to O within 2.65, 2.35 and 2.5 Å, and to H within 2.45, 2.2 and 2.25, and H to O within 1.3.", "film's_making": "The film is modelled by 8 cubic, periodic and stoichiometric cells of 162 atoms, with no surface and no hydrogen of their own. A learned potential cooled each from a melt, at 30 K/ps from 1,900 to 700 K, at no pressure. Most compositions were cooled more slowly, but those like this one then tend to crystallise. r²SCAN relaxed the cells to zero pressure, though a cube keeps a shear stress of about 1 GPa, and aged them: it put a vacancy (neutral, and +2) or a proton at each O, or a hydride beside each metal atom, relaxed, undid that and relaxed again, and kept any form that was over 0.04 eV lower with no O–O or metal–metal bond. A wider search can still find lower ones. A sputtered or ALD film isn't made so, and its structure may differ.", "known_errors": "An initial-state shift can have the wrong sign beside a defect: in our first 450 or so defects, r²SCAN's hole added 0.4 to 1.0 eV at a hydroxyl, and took 0.3 to 1.0 eV from a metal with trapped electrons, 0.2 ± 0.1 from a hydride's metal and 0.1 ± 0.2 from an O beside a vacancy. Beside a charged defect that was alone, with no free carriers, the shifts would be roughly 0.2 eV higher for each positive charge and lower for each negative one, which can be 100% of them, and that isn't added. The few drawn atoms leave the zero of the shifts with a hole unsure by about 0.04 eV, or 8% of a shift of 0.5 eV. In five defects' cells, a cutoff of 600 eV or four k-points moved r²SCAN's shifts by at most 0.01 eV, or 2% of their mean size. Between gases, such shifts were within about 5% of those of PySCF with all electrons, though each metal had only two or three gases. No larger cell was tried, and no second code has repeated a film.", "lab_check": "Against hydroxyls' measured O 1s shifts in eight crystalline hydroxides and oxyhydroxides, r²SCAN's were 14% (0.16 eV) off on average, mostly too small, which passes our bar of 25%. LAK's and HSE06's were 12% off. In amorphous InGaZnO₄, ZnGa₂O₄ and ZnAl₂O₄, seven separations of O 1s from a metal's line, less the same in that metal's own oxide, were 92% (0.23 eV) off in r²SCAN, which misses that bar, though the sources themselves scatter by 0.1 to 0.3 eV. The shifts of metal–metal bonds in GaSe and InSe had the right sign and were 33% too small, but are too few for a test. No shift at a vacancy or a hydride was checked.", "series": "XPS shifts: added H atoms in amorphous In–Ga–Zn oxide (In:Ga:Zn = 1:1:2)", "cell": {"name": "cell 5, site 81", "atoms_with_no_defect": "In18 Ga18 Zn36 O90", "side_Å": 12.83, "film's_density_g/cm³": 5.67}, "charge": "−1", "hydrogen_is": "H on metal", "atoms_within_4_Å_of_the_defect_or_described_below,_by_their_numbers_in_this_cell,_xyz_in_Å": "H 162: 0.00 0.00 0.00; Ga 18: -1.52 0.71 0.38; Zn 56: 0.12 -1.78 1.25; In 10: -0.26 -0.01 -2.17; O 82: 2.00 -1.11 0.78; O 154: -0.92 1.92 -1.14; O 92: -1.50 -0.72 1.78; O 81: -2.09 -0.59 -1.25; Zn 40: 0.94 2.49 -0.95; O 73: 1.59 1.01 -2.12; O 115: 1.52 2.35 0.86; O 114: -1.24 2.01 1.99; In 12: 2.42 0.64 1.82; O 77: 1.12 -1.66 -2.42; In 2: 2.76 -0.84 -1.31; O 151: -0.27 -3.29 0.13; O 86: -3.17 1.63 0.24; Ga 25: 0.45 2.71 2.30; Zn 42: 0.30 -3.23 -1.71; In 13: -1.00 0.36 3.53; O 107: 0.97 1.21 3.35; Zn 38: -2.60 -2.42 -1.53", "about_this_form": ["This form came from a search for H on metal, which usually isn't the lowest at this charge: in r²SCAN a hydroxyl beside a metal–metal bond is often lower."], "atoms": [{"line": "O 1s of atom 154", "is": "the most changed O within 4 Å", "neighbours_(and_how_many_O_each_metal_has)": "Zn at 1.96 Å (4 O), Ga at 2.03 Å (5 O), In at 2.11 Å (6 O), In at 2.29 Å (5 O)", "from_the_defect_Å": 2.42, "in_the_perfect_film": "Ga at 1.90 Å (5 O), Zn at 1.98 Å (4 O), In at 2.24 Å (6 O), In at 2.27 Å (5 O)", "moved_from_there_Å": 0.28, "initial-state_shift_in_r²SCAN_eV": -0.35, "of_which_the_change_from_the_perfect_film_eV": -0.5, "shift_with_the_hole_eV": {"r²SCAN": -0.55, "LAK": -0.56, "HSE06": -0.57}}, {"line": "Ga 2p of atom 18", "is": "the nearest metal to an H on metal", "neighbours": "O at 1.90, 2.00, 2.03, 2.09 and 2.17 Å; H at 1.72 Å; nearest metal In at 2.93 Å", "from_the_defect_Å": 1.72, "in_the_perfect_film": "O at 1.85, 1.89, 1.90, 2.04 and 2.14 Å; nearest metal In at 3.05 Å", "moved_from_there_Å": 0.18, "initial-state_shift_in_r²SCAN_eV": 0.19, "of_which_the_change_from_the_perfect_film_eV": -0.23, "shift_with_the_hole_eV": {"r²SCAN": -0.09, "LAK": -0.03, "HSE06": -0.12}}], "other_atoms_within_4_Å": {"columns": "the atom (and its neighbours), its distance from the defect in Å, its initial-state shift in r²SCAN, and the change in that from the perfect film, in eV", "rows": ["Zn 56 (4 O and 1 H, was 4 O) 2.18 -0.01 0.16", "In 10 (5 O and 1 H, was 5 O) 2.18 0.08 -0.21", "O 82 (In2Zn2, was In2Zn) 2.41 0.09 0.22", "O 92 (InGaZn2) 2.44 0.27 -0.46", "O 81 (InGaZn2) 2.50 0.08 -0.36", "Zn 40 (4 O) 2.82 -0.51 -0.07", "O 73 (In2Zn2) 2.84 -0.34 -0.06", "O 115 (InGaZn) 2.93 -0.18 0.11", "O 114 (InGa2Zn) 3.09 0.17 -0.08", "In 12 (5 O) 3.10 -0.06 0.07", "O 77 (In3Zn) 3.14 0.34 0.01", "In 2 (5 O, was 6 O) 3.17 0.11 0.21", "O 151 (GaZn2) 3.30 -0.25 -0.01", "O 86 (In2GaZn) 3.57 -0.33 -0.17", "Ga 25 (4 O) 3.58 0.10 0.01", "Zn 42 (4 O) 3.67 -0.32 0.00", "In 13 (5 O) 3.69 0.17 -0.10", "O 107 (In3Ga) 3.69 0.18 -0.01", "Zn 38 (4 O) 3.86 0.00 -0.09"]}, "initial-state_shifts_in_r²SCAN_of_the_cell's_90_O": {"mean_change_from_the_perfect_film_of_the_11_within_4_Å_eV": -0.12, "greatest_eV": {"here": 0.75, "at_the_same_sites_in_the_perfect_film": 0.72}, "number_over_+0.8_eV": {"here": 0, "at_the_same_sites_in_the_perfect_film": 0}}, "rough_addition_to_the_shifts_beside_the_defect_if_it_were_alone,_with_no_background_or_free_carriers,_as_a_point_charge_in_the_film's_calculated_static_permittivity_eV": -0.23, "mean_seconds_for_one_hole_on_16_vCPUs,_with_the_last_two_starting_from_r²SCAN's_orbitals": {"the start in PBEsol": 282, "r²SCAN": 498, "LAK": 555, "HSE06": 2829}, "run_times": ["r²SCAN ground state, with core levels and field gradients, in VASP, 2 runs (162 to 163 atoms): 559 to 594 s each on 16 vCPUs (AMD EPYC).", "single points with a core hole in r²SCAN, then LAK, then HSE06, in VASP, 2 runs (163 atoms): 4,067 to 4,266 s each on 16 vCPUs (AMD EPYC, Intel Xeon).", "LAK ground state, with core levels and field gradients, in VASP (163 atoms): 953 s on 16 vCPUs (AMD EPYC).", "HSE06 ground state, with core levels and field gradients, in VASP (163 atoms): 3,722 s on 16 vCPUs (AMD EPYC)."]}